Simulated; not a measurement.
{"formula": "BaAlSbS4", "space_group": "P2_1/m", "property": "band gap", "method": {"name": "HSE06, without phonons or spin–orbit coupling, but for the values that name the coupling", "program": "dft", "known_error": "In our tests on 150 semiconductors to which it gave 1 to 4 eV, HSE06 missed the measured gap by 0.3 eV on average, and was up to about 1 eV too narrow in ionic ones."}, "notes": ["HSE06's band edges were sought on its k-mesh, at points where the ground state's bands lie at or near their edges, and where its own levels pointed to a narrower gap. So a place that symmetry doesn't fix is usually taken from those bands, and is only rough.", "The change that spin–orbit coupling makes to the gap is from HSE06 made self-consistent with it.", "In our tests on 16 gaps under 4 eV, HSE06 with the coupling was 0.2 eV narrower than measured on average, and it can be 1 eV narrower in an ionic crystal.", "Coordinates of k are in the reciprocal axes of the conventional cell."], "values": {"band_gap_eV": 3.09, "gap_type": "indirect, but nearly direct", "valence_top_at": "near k = (0.32, 0.27, 0.19)", "conduction_bottom_at": "Γ", "least_direct_gap_eV": 3.1, "least_direct_gap_at": "near k = (0.32, 0.27, 0.19)", "band_gap_with_spin_orbit_eV": 3.03, "least_direct_gap_with_spin_orbit_eV": 3.05}, "structure": {"cell": {"a": 6.981, "b": 6.728, "c": 8.405, "beta": 108.27}, "sites": [["Ba", "2e", 0.2354, 0.25, 0.4612], ["Al", "2e", 0.7588, 0.25, 0.8156], ["Sb", "2e", 0.2771, 0.25, 0.0089], ["S", "2e", 0.8927, 0.25, 0.6135], ["S", "2e", 0.9591, 0.25, 0.0852], ["S", "4f", 0.4613, 0.0057, 0.2238]], "relaxed_in": "r²SCAN+rVV10", "starting_structure": "a calculated one from the Alexandria database"}, "ground_state": {"method": "r²SCAN+rVV10", "program": "dft", "energy_above_hull_meV_per_atom": 84, "band_gap_eV": 2.54, "band_gap_with_spin_orbit_eV": 2.5, "magnetic_order": "none"}, "run_times": {"this_property": ["HSE06 single point with band energies, 2 runs (14 atoms): 14 s (12 k-points, bands at 2 k-points) and 27 s (24 k-points, bands at 7 k-points) on 16 vCPUs (AMD EPYC).", "HSE06+SOC single point with band energies (14 atoms, 12 k-points, bands at 2 k-points): 73 s on 16 vCPUs (AMD EPYC).", "Together these used 30 vCPU-minutes."]}}